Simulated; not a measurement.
{"formula": "NiPd4Cu4", "space_group": "I4/mmm", "property": "Bader charges", "method": {"name": "r²SCAN, with Bader's analysis of the density", "program": "our DFT code", "known_error": "In our tests on over 100 crystals, our DFT code's and VASP's mean charges of an element differed by 0.01 e in the median, and by about 0.3 e at most, in perchlorates, where our DFT code's match a calculation with all the electrons."}, "notes": ["A Bader charge is not an oxidation state: in a salt it's usually smaller, and in an alloy it also counts how the atoms share the space.", "Our own script averages the atoms' charges, and gives any maximum of the density on a bond between two like atoms of a non-metal or metalloid to those atoms.", "Electrons between the atoms, as in an electride, count as an atom's unless the density has a maximum there.", "The remaining notes are on the crystal's structure and ground state.", "r²SCAN can give a metal moments that are too large, or that the real one lacks, and can choose the wrong order."], "structure": {"cell": {"a": 7.841, "c": 3.813}, "sites": [["Ni", "2a", 0, 0, 0], ["Pd", "8i", 0.3205, 0, 0], ["Cu", "8h", 0.3374, 0.3374, 0]], "relaxed_in": "r²SCAN", "starting_structure": "a calculated one from the Alexandria database"}, "values": {"mean_charges_e": {"Ni": 0.23, "Pd": -0.25, "Cu": 0.2}, "mean_basin_volumes_Å3": {"Ni": 11.1, "Pd": 15.4, "Cu": 11.1}}, "ground_state": {"method": "r²SCAN", "program": "our DFT code", "energy_above_hull_meV_per_atom": 44, "magnetic_order": "antiferromagnetic"}, "run_times": {"this_property": ["Our DFT code, r²SCAN single point with Bader charges (18 atoms, 640 k-points, spin-polarised): 63 s on 16 vCPUs (AMD EPYC)."]}}